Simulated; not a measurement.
{"material": "amorphous SiO₂/largely crystalline HfO₂ with an oxide layer of 50% Ca and 50% Mg, at 10.9×10¹⁴ cations/cm²", "family": "thinner and thicker dipole layers between amorphous silica and largely crystalline hafnia", "design": {"dopant": "Ca", "codopant": "Mg", "share": 50, "cations": 12}, "added_cations_1e14_per_cm2": {"Ca": 5.44, "Mg": 5.44}, "method": "Learned potentials made this structure. NEP89 quenched the two films, and PET-MAD relaxed them, and then, with every mass set to 25 u, melted the middle of the stack at 5000 K, held it at 3200 K for 4.5 ps, cooled it to 1400 K in 9 ps and then to 100 K, and relaxed it. r²SCAN at 500 eV (PAW, Γ point, dipole correction) then relaxed it for up to 12 steps, towards 0.12 eV/Å. Atoms tagged 0 stayed where the potentials put them, and those tagged 2 moved as one body. The undoped stacks' and crystalline oxides' values were calculated beforehand in the DFT code, with the same PAW files. A threshold shift is the vacuum step of a blank, which is the same stack with a layer of HfO₂, less this stack's. The blank's layer has as many cations as this one. What HSE06 adds to the blank is taken from a blank with eight. No cell was tested for whether bonds still join the silica to the hafnia.", "check_against_measurements": "At this dose the method failed its check. With La, Al and Y, mean shifts from the blank were 0.37 V off, where predicting no shift gives 0.29, though the three came out in the measured order. From the stack with no layer, which wasn't the check's zero, they were 0.20 V off. The measured values were interpolated or scaled from other doses, and the other elements and quantities are unchecked at this one. No measured shift was compared for Ca. Measured with Mg alone, in other stacks: −0.2 V (Ritzenthaler et al., ICICDT 2015) and −0.5 V (Sato et al., VLSI Symposium 2008), both at unknown doses.", "limits": "There is no silicon channel, gate metal or fixed charge, and the layer was put at the interface by hand. The potentials have no explicit long-range electrostatics. PET-MAD's energies favour large dipoles more than r²SCAN's do, so it probably exaggerates differences between layers. The slab's free faces can set its gap. The melt's height is fixed by an assumed volume for each oxide, which the added thickness mostly repeats.", "note": "This is one small glass. Its step scatters from glass to glass by 0.6 to 1.2 V, depending on the layer, so only the mean of many is a prediction. A state's shares are as the DFT code divides it among the atoms, and another division would give other shares.", "zero_of_the_shifts": "The blank only adds HfO₂ to HfO₂, which should shift nothing, yet its vacuum step lies 0.41 ± 0.05 V from that of the stack with no layer, for an unknown cause. So the zero of these shifts is unsure by about that much, and those from the blank were mostly more negative than the measured ones.", "threshold_shift_of_all_cells_V": {"mean": -1.0, "standard_error": 0.08, "cells": 127, "mean_from_the_stack_with_no_layer": -0.579}, "r2SCAN": {"vacuum_step_hafnia_less_silica_eV": -0.455, "slab_gap_eV": 4.26, "highest_filled_state_shares": {"O": 0.95, "Si": 0.0, "Hf": 0.04, "Ca": 0.01, "Mg": 0.01}, "lowest_empty_state_shares": {"O": 0.4, "Si": 0.0, "Hf": 0.59, "Ca": 0.0, "Mg": 0.0}, "threshold_shift_V": -0.575, "largest_force_left_eV_per_angstrom": 0.098, "dopants": {"Ca": {"effective_coordination_number": 4.98, "oxygen_bond_angstrom": 2.34, "share_of_its_oxygens_on_Si": 0.56, "share_of_its_oxygens_on_Hf": 0.59}, "Mg": {"effective_coordination_number": 4.23, "oxygen_bond_angstrom": 2.054, "share_of_its_oxygens_on_Si": 0.41, "share_of_its_oxygens_on_Hf": 0.67}}, "Si_O_Si_bridges": 40, "oxygens_on_one_Si": 16, "O_O_bonds": 0}, "structure_from_the_learned_potentials": {"cell_angstrom": [10.5, 10.5, 29.0], "elements": "O Si O Si O O Si Si O Si O Si O O O O Si O O O O Si Si O O O Si O O O O O Si O O O O Si O O O O Si O O Si Si Si O O O Si O O Si O O O O O O Si Si O O O O O Si Si Si Si O Hf O O Hf O O O Hf Hf O O O Hf O Hf O Hf O O Hf O O O O Hf O O O O O Hf Hf O O Hf Hf O O Hf Hf O Hf O O Hf O O O O O O O O Hf O Hf O Hf O O O O O O Hf O O O Hf Hf Hf Ca Mg O Mg O O Ca O O O Mg Ca Ca O Mg Mg O O Ca O Mg Ca O O", "tags": "001110000111110001010111100110010101011101101011111100110110000000000011112222222112121111212222121111112121222222222121111222211122121211112111111111111111111111111111", "positions_angstrom": [[10.264, 2.8, 5.301], [2.263, 7.018, 6.845], [2.068, 4.662, 11.633], [7.339, 1.967, 13.677], [3.588, 6.619, 10.786], [3.798, 2.827, 8.09], [10.419, 5.594, 7.34], [8.931, 3.667, 5.809], [3.517, 6.931, 5.842], [6.336, 5.46, 17.311], [4.525, 1.192, 10.022], [3.723, 2.601, 9.709], [7.941, 4.334, 11.438], [4.18, 9.007, 9.834], [2.628, 7.058, 8.426], [5.298, 7.05, 7.666], [6.586, 6.3, 8.258], [9.52, 6.409, 13.512], [7.691, 7.498, 8.323], [8.955, 6.518, 10.408], [1.378, 5.684, 6.662], [0.409, 6.244, 14.38], [8.384, 7.572, 13.336], [8.949, 2.475, 9.719], [0.168, 0.096, 11.02], [4.754, 1.205, 6.149], [3.985, 2.627, 6.486], [6.479, 10.1, 10.777], [10.392, 3.264, 11.702], [5.816, 10.239, 8.119], [1.142, 0.468, 5.931], [7.759, 8.003, 14.788], [9.658, 3.0, 8.371], [1.886, 2.321, 12.925], [2.437, 2.69, 5.937], [2.581, 5.785, 16.116], [10.167, 6.987, 8.117], [7.603, 5.881, 11.055], [4.337, 5.276, 12.922], [5.782, 2.342, 13.533], [7.506, 3.908, 5.023], [1.653, 8.501, 10.424], [5.289, 10.242, 9.687], [3.308, 9.922, 7.241], [10.478, 6.95, 15.824], [5.055, 7.336, 6.079], [0.546, 9.601, 9.84], [9.066, 7.501, 9.144], [6.496, 5.841, 9.835], [8.211, 1.845, 12.178], [9.488, 8.981, 9.621], [3.628, 5.136, 11.489], [1.452, 8.335, 6.337], [1.031, 9.946, 8.337], [3.054, 7.805, 9.832], [2.178, 2.437, 10.257], [5.306, 8.948, 5.855], [4.278, 3.931, 10.509], [7.246, 6.799, 12.346], [5.923, 6.235, 5.213], [10.247, 4.506, 8.523], [1.723, 9.815, 6.916], [6.281, 4.722, 5.784], [6.855, 5.044, 7.274], [4.933, 3.802, 5.856], [8.547, 2.899, 7.192], [9.44, 5.187, 6.119], [0.447, 2.175, 7.786], [0.943, 2.064, 6.216], [4.836, 10.209, 6.813], [1.54, 3.138, 11.594], [8.863, 3.034, 11.239], [9.75, 0.772, 18.451], [7.115, 9.941, 15.875], [0.642, 6.303, 23.913], [0.637, 8.745, 23.975], [9.392, 2.357, 23.552], [2.388, 6.352, 21.955], [4.137, 6.302, 23.912], [2.389, 1.105, 21.971], [2.388, 7.598, 23.544], [1.809, 3.936, 16.337], [7.618, 9.432, 20.062], [9.388, 9.077, 22.162], [5.926, 6.684, 18.356], [5.891, 2.357, 23.552], [4.212, 8.598, 20.484], [5.984, 3.385, 19.976], [2.282, 6.881, 19.142], [2.271, 8.709, 19.927], [5.885, 6.356, 21.954], [7.582, 2.084, 19.96], [0.641, 4.94, 22.437], [2.389, 3.823, 22.155], [7.64, 8.745, 23.977], [0.639, 3.502, 23.971], [8.389, 9.102, 17.185], [9.389, 7.601, 23.545], [9.365, 3.583, 18.757], [5.656, 9.461, 18.33], [9.599, 7.23, 18.664], [4.128, 4.474, 20.309], [2.884, 3.331, 18.033], [9.258, 5.427, 19.404], [4.139, 10.191, 22.453], [0.906, 5.088, 17.879], [9.392, 6.353, 21.958], [1.446, 7.041, 17.256], [7.64, 10.193, 22.455], [5.89, 3.827, 22.158], [7.64, 1.06, 23.93], [2.39, 2.355, 23.553], [0.639, 10.192, 22.454], [9.393, 3.823, 22.153], [7.642, 4.939, 22.434], [0.642, 1.058, 23.929], [4.137, 8.743, 23.973], [2.621, 1.148, 14.432], [4.14, 1.057, 23.928], [5.254, 9.485, 15.504], [3.386, 3.075, 15.196], [7.532, 4.947, 20.332], [0.457, 5.119, 20.414], [5.89, 9.081, 22.165], [7.643, 3.502, 23.968], [5.89, 1.109, 21.971], [5.888, 7.599, 23.544], [9.024, 8.848, 12.59], [9.548, 9.238, 18.893], [0.433, 2.441, 16.3], [4.139, 4.939, 22.436], [2.388, 9.078, 22.162], [6.831, 1.123, 16.942], [9.39, 1.104, 21.972], [3.042, 0.752, 16.418], [7.637, 6.304, 23.908], [4.935, 1.815, 19.266], [2.17, 4.574, 19.497], [0.792, 9.048, 17.79], [0.532, 9.684, 20.39], [4.138, 3.5, 23.969], [9.747, 2.075, 19.926], [4.006, 9.688, 17.155], [5.97, 8.127, 19.773], [0.978, 9.225, 12.952], [6.63, 0.613, 18.983], [8.204, 2.887, 14.634], [8.573, 10.16, 11.238], [0.849, 0.333, 14.702], [7.38, 0.374, 14.081], [3.744, 6.947, 14.708], [2.942, 10.263, 18.904], [1.216, 2.637, 19.923], [6.14, 3.992, 18.062], [8.689, 7.244, 16.497], [8.433, 2.956, 16.884], [10.345, 2.567, 14.115], [3.046, 8.158, 16.599], [2.91, 1.651, 19.512], [0.793, 0.483, 16.819], [0.646, 4.651, 14.643], [3.303, 10.225, 13.324], [4.745, 2.51, 17.012], [1.595, 7.158, 13.764], [4.914, 4.028, 14.28], [5.4, 10.412, 12.865], [7.981, 5.538, 17.2], [5.566, 5.258, 15.881]]}, "structure_after_r2SCAN": {"cell_angstrom": [10.5, 10.5, 29.0], "elements": "O Si O Si O O Si Si O Si O Si O O O O Si O O O O Si Si O O O Si O O O O O Si O O O O Si O O O O Si O O Si Si Si O O O Si O O Si O O O O O O Si Si O O O O O Si Si Si Si O Hf O O Hf O O O Hf Hf O O O Hf O Hf O Hf O O Hf O O O O Hf O O O O O Hf Hf O O Hf Hf O O Hf Hf O Hf O O Hf O O O O O O O O Hf O Hf O Hf O O O O O O Hf O O O Hf Hf Hf Ca Mg O Mg O O Ca O O O Mg Ca Ca O Mg Mg O O Ca O Mg Ca O O", "tags": "001110000111110001010111100110010101011101101011111100110110000000000011112222222112121111212222121111112121222222222121111222211122121211112111111111111111111111111111", "positions_angstrom": [[10.264, 2.8, 5.301], [2.263, 7.018, 6.845], [2.099, 4.558, 11.602], [7.4, 1.678, 13.592], [3.583, 6.559, 10.763], [3.798, 2.827, 8.09], [10.419, 5.594, 7.34], [8.931, 3.667, 5.809], [3.517, 6.931, 5.842], [6.534, 5.102, 17.01], [4.524, 1.138, 9.99], [3.728, 2.536, 9.682], [7.906, 4.199, 11.38], [4.207, 8.952, 9.832], [2.628, 7.058, 8.426], [5.298, 7.05, 7.666], [6.586, 6.3, 8.258], [9.648, 6.163, 13.263], [7.691, 7.498, 8.323], [8.945, 6.398, 10.343], [1.378, 5.684, 6.662], [0.55, 5.976, 14.118], [8.517, 7.337, 13.197], [8.94, 2.401, 9.67], [0.172, 0.064, 11.014], [4.754, 1.205, 6.149], [3.985, 2.627, 6.486], [6.503, 10.021, 10.756], [10.396, 3.214, 11.618], [5.816, 10.239, 8.119], [1.142, 0.468, 5.931], [7.942, 7.693, 14.675], [9.658, 3.0, 8.371], [1.861, 2.124, 12.775], [2.437, 2.69, 5.937], [2.751, 5.517, 15.789], [10.167, 6.987, 8.117], [7.601, 5.749, 10.995], [4.445, 5.146, 12.801], [5.852, 2.046, 13.45], [7.506, 3.908, 5.023], [1.663, 8.47, 10.402], [5.302, 10.203, 9.689], [3.308, 9.922, 7.241], [10.645, 6.7, 15.564], [5.055, 7.336, 6.079], [0.55, 9.577, 9.833], [9.062, 7.464, 9.148], [6.473, 5.784, 9.807], [8.283, 1.686, 12.101], [9.502, 8.932, 9.634], [3.645, 5.053, 11.421], [1.452, 8.335, 6.337], [1.031, 9.946, 8.337], [3.069, 7.773, 9.831], [2.168, 2.385, 10.165], [5.306, 8.948, 5.855], [4.301, 3.859, 10.458], [7.272, 6.651, 12.296], [5.923, 6.235, 5.213], [10.247, 4.506, 8.523], [1.723, 9.815, 6.916], [6.281, 4.722, 5.784], [6.855, 5.044, 7.274], [4.933, 3.802, 5.856], [8.547, 2.899, 7.192], [9.44, 5.187, 6.119], [0.447, 2.175, 7.786], [0.943, 2.064, 6.216], [4.836, 10.209, 6.813], [1.536, 3.047, 11.517], [8.869, 2.926, 11.195], [10.018, 0.358, 18.159], [7.279, 9.534, 15.674], [0.902, 5.687, 23.572], [0.896, 8.129, 23.634], [9.651, 1.741, 23.211], [2.647, 5.736, 21.614], [4.397, 5.686, 23.571], [2.648, 0.488, 21.63], [2.647, 6.982, 23.203], [1.971, 3.662, 16.043], [7.831, 9.023, 19.798], [9.648, 8.461, 21.821], [6.123, 6.269, 18.113], [6.15, 1.74, 23.212], [4.443, 8.377, 20.079], [6.234, 2.987, 19.625], [2.562, 6.49, 18.844], [2.476, 8.406, 19.464], [6.145, 5.74, 21.613], [7.811, 1.674, 19.533], [0.9, 4.323, 22.096], [2.648, 3.206, 21.814], [7.899, 8.129, 23.636], [0.899, 2.885, 23.63], [8.657, 8.815, 16.949], [9.648, 6.984, 23.204], [9.672, 3.158, 18.431], [5.958, 9.021, 17.926], [9.722, 6.862, 18.397], [4.39, 4.034, 19.989], [3.101, 3.13, 17.711], [9.55, 4.996, 19.095], [4.398, 9.575, 22.112], [1.045, 4.807, 17.592], [9.651, 5.736, 21.617], [1.635, 6.696, 16.959], [7.9, 9.576, 22.114], [6.15, 3.211, 21.817], [7.9, 0.443, 23.589], [2.649, 1.738, 23.212], [0.898, 9.575, 22.112], [9.652, 3.206, 21.812], [7.902, 4.323, 22.093], [0.902, 0.441, 23.588], [4.397, 8.127, 23.632], [2.657, 0.908, 14.214], [4.4, 0.441, 23.587], [5.434, 9.032, 15.116], [3.503, 2.823, 14.909], [7.82, 4.429, 19.993], [0.726, 4.628, 20.096], [6.15, 8.465, 21.824], [7.902, 2.886, 23.626], [6.149, 0.492, 21.63], [6.148, 6.983, 23.203], [9.12, 8.636, 12.474], [9.725, 8.852, 18.678], [0.763, 2.069, 15.995], [4.398, 4.322, 22.095], [2.648, 8.461, 21.821], [6.882, 0.728, 16.676], [9.649, 0.487, 21.631], [3.372, 0.457, 16.063], [7.897, 5.688, 23.567], [5.132, 1.429, 18.976], [2.472, 4.337, 19.173], [1.062, 8.624, 17.648], [0.772, 9.276, 20.08], [4.398, 2.884, 23.628], [10.025, 1.671, 19.642], [4.267, 9.39, 16.825], [6.183, 7.747, 19.466], [1.071, 8.95, 12.82], [6.768, 0.219, 18.708], [8.261, 2.58, 14.571], [8.607, 10.085, 11.273], [0.956, -0.047, 14.542], [7.525, 0.07, 13.911], [3.97, 6.748, 14.49], [3.158, 9.992, 18.51], [1.448, 2.182, 19.629], [6.345, 3.598, 17.698], [8.889, 6.899, 16.333], [8.39, 2.544, 16.803], [10.375, 2.282, 13.97], [3.247, 7.875, 16.406], [3.162, 1.263, 19.423], [0.955, 0.141, 16.631], [0.732, 4.382, 14.411], [3.34, 10.002, 13.091], [4.858, 2.175, 16.694], [1.742, 6.882, 13.514], [5.029, 3.798, 14.065], [5.471, 9.977, 12.865], [8.172, 5.16, 16.913], [5.721, 4.996, 15.61]]}, "run_times": ["melt and quench of 2 cells with the learned potential PET-MAD, 64 runs (168 atoms): 3,122 to 6,261 s each on 4 vCPUs (AMD EPYC, Intel Xeon).", "r²SCAN relaxation, 127 runs (168 atoms): 114 to 1,164 s each on 16 vCPUs (AMD EPYC, Intel Xeon).", "HSE06 single point, 4 runs (168 atoms): 612 to 856 s each on 16 vCPUs (AMD EPYC, Intel Xeon)."]}